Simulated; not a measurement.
{"formula": "BaCaGeSe4", "space_group": "P2_1/m", "property": "relaxed structure and formation energy", "method": {"name": "r²SCAN+rVV10", "program": "dft", "known_error": "On compounds with a large volume per atom in our tests, it missed measured formation enthalpies by 0.06 eV per atom and volumes by 1.7% on average. Its competing phases and elements may have used one too. Put on one zero, their energies agreed within 0.13 meV per atom in nine of ten, but about one magnetic run in fifty ended in another state."}, "notes": ["A learned potential took the relaxation's first steps, and DFT finished it. No distortion of lower symmetry was looked for, except any that an order of spins or orbitals brings, so the crystal may be unstable against one.", "The hull is built from a list of measured and predicted phases of these elements, in the same method. Most of those were relaxed by a learned potential and then loosely by DFT, which in a few left the potential's cell as it was.", "A label such as Se1 counts that element's sites, in the structure's order.", "The formation energy is relative to bcc Ba, fcc Ca, diamond Ge and trigonal Se.", "Our list of phases has no other structure of this formula, so none was compared.", "The gap in r²SCAN+rVV10 is typically 20 to 30% too narrow, by our tests."], "values": {"formation_energy_eV_per_atom": -1.51, "energy_above_hull_meV_per_atom": 31, "cohesive_energy_eV_per_atom": 4.27, "band_gap_eV": 1.91, "gap_is_direct": false, "least_direct_gap_eV": 2.06, "density_g_per_cm3": 4.73, "volume_Å3_per_atom": 28.37, "magnetic_order": "none", "dimensions_of_bonding": 3, "is_polar": false, "nearest_neighbours_Å": {"Ge–Se": 2.32, "Ca–Se": 2.96, "Ba–Se": 3.18}, "neighbours": {"Ba": "8 Se at 3.18 to 3.66 Å [1 more Se at 4.34 Å]", "Ca": "8 Se (6 at 2.96 to 3.08 and 2 at 3.72 Å) and 2 Ge at 3.57 and 3.61 Å [1 more Se at 4.35 Å]", "Ge": "4 Se (1 at 2.32, 2 at 2.34 and 1 at 2.35 Å) [GeSe₄ tetrahedron, angles 101 to 113°]", "Se1": "1 Ge at 2.32 Å, 3 Ca (1 at 2.96 and 2 at 3.72 Å) and 1 Ba at 3.18 Å", "Se2": "1 Ge at 2.35 Å, 1 Ca at 3.04 Å and 3 Ba (1 at 3.26 and 2 at 3.66 Å)", "Se3": "1 Ge at 2.34 Å, 2 Ca at 3.07 and 3.08 Å and 2 Ba at 3.33 and 3.37 Å"}, "shortest_distances_of_other_pairs_Å": {"Ba–Ge": 3.86}, "lowest_mixture_of_other_formulas": [{"formula": "BaGeSe3", "space_group": "P2_1/c", "share_of_atoms": 0.714, "formation_energy_eV_per_atom": -1.222, "structure_is_by_analogy": true}, {"formula": "CaSe", "space_group": "Fm-3m", "share_of_atoms": 0.286, "formation_energy_eV_per_atom": -2.337, "structure_is_from": "the Materials Project"}], "energy_above_that_mixture_meV_per_atom": 31}, "structure": {"cell": {"a": 6.888, "b": 7.008, "c": 8.628, "beta": 107.53}, "sites": [["Ba", "2e", 0.2515, 0.25, 0.0622], ["Ca", "2e", 0.2369, 0.25, 0.5585], ["Ge", "2e", 0.7802, 0.25, 0.6819], ["Se", "2e", 0.575, 0.25, 0.4137], ["Se", "2e", 0.5924, 0.25, 0.869], ["Se", "4f", 0.0062, 0.5088, 0.7316]], "relaxed_in": "r²SCAN+rVV10", "before_relaxation": {"source": "a calculated one from the Alexandria database", "space_group": "P2_1/m", "cell": {"a": 7.01, "b": 7.113, "c": 8.747, "beta": 107.34}, "sites": [["Ba", "2e", 0.2504, 0.25, 0.0618], ["Ca", "2e", 0.2374, 0.25, 0.5581], ["Ge", "2e", 0.7772, 0.25, 0.6805], ["Se", "2e", 0.5724, 0.25, 0.4136], ["Se", "2e", 0.5881, 0.25, 0.8661], ["Se", "4f", 0.0034, 0.5078, 0.7307]]}}, "notes_on_the_results": {"notes": ["Through its 8 Se, Ba shares faces with 2 Ca, edges with 4 Ba, 2 Ca and 3 Ge, and corners with 2 Ba, 4 Ca and 2 Ge. Through its 8 Se, Ca shares faces with 2 Ba, edges with 2 Ba, 4 Ca and 4 Ge, and corners with 4 Ba and 2 Ca. Through its 4 Se, Ge shares edges with 3 Ba and 4 Ca, and corners with 2 Ba.", "No moments survive from a start with parallel spins.", "The band gap is indirect, from Γ to the zone-boundary point k = (0.5, 0, 0). The least direct gap lies at Γ. Here k is in the reciprocal axes of the conventional cell."]}, "run_times": {"relaxation_and_ground_state": ["The learned potential PET-MAD, first guess at the structure, which DFT may not use (14 atoms): 29 s on 4 vCPUs (AMD EPYC).", "r²SCAN+rVV10 single point (14 atoms, 24 k-points, spin-polarised): 27 s on 4 vCPUs (AMD EPYC).", "r²SCAN+rVV10 single point (14 atoms, 96 k-points): 12 s on 16 vCPUs (AMD EPYC).", "r²SCAN+rVV10 relaxation (14 atoms, 24 k-points, 7 steps): 16 s on 16 vCPUs (AMD EPYC).", "r²SCAN+rVV10 single point with band energies (14 atoms, 24 k-points, bands at 76 k-points): 16 s on 16 vCPUs (AMD EPYC).", "r²SCAN+rVV10 single point with band energies (14 atoms, 24 k-points, bands at 10 k-points): 16 s on 4 vCPUs (AMD EPYC).", "Together these used 17 vCPU-minutes."]}}